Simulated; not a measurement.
{"formula": "Ca3SiO", "space_group": "Imma", "property": "point defect", "of": {"defect": "Cl on O's site"}, "method": {"name": "r²SCAN supercell at one k-point, searched from several starting structures in PBEsol, relaxed in VASP, given its energies by single points in our DFT code, corrected for its size, and set against HSE06's band edges", "program": "VASP 6.6.1 for the supercells' structures, with our DFT code for their energies, our DFT code for the band edges and the permittivity, and pydefect 0.10.1 for the correction", "known_error": "Twenty donors' levels were 0.15 eV from measured ones on average, but the seven deeper than 0.1 eV were 0.4 off and the worst 1.4; formation energies were 0.5 eV off for Schottky and Frenkel pairs, nearly all in halides, and a like calculation of neutral oxygen vacancies was 0.8 eV off. All those tests but the oxygen vacancies' had VASP's energies for the supercells, and not our DFT code's. The cells weren't relaxed again in our DFT code, which would usually change the energies only slightly."}, "notes": ["Cl₂ and O₂ are taken as no richer than at 1000 K and 1 bar, and all else is at 0 K.", "Only the nearest neighbours are listed, so longer bonds may be left out.", "The remaining notes are on the crystal's structure and ground state.", "A measured crystal that otherwise matches it is reported with a distortion to a lower symmetry, which the calculated one lacks."], "caution": "Some of these results are doubtful; see the notes after them.", "values": {"host_band_gap_eV": 0.59, "stable_charges": [1, 0], "further_charges_may_be_stable": true, "transition_levels": [{"charges": "+1/0", "above_valence_band_eV": 0.59, "below_conduction_band_eV": 0.0, "kind": "shallow donor"}], "formation_energy_with_fermi_level_at_valence_band_top_eV": {"+1": 1.65, "0": 2.23}, "formation_energy_with_fermi_level_in_mid_gap_eV": 1.94, "growth_for_these_energies": {"favours_the_defect": "most", "chemical_potentials_from_elements_at_0_K_eV": {"Cl": -4.13, "O": -6.57}, "in_equilibrium_with": ["elemental Ca", "solid Ca₂Si from the Materials Project", "solid Ca₄OCl₆ from the Materials Project"]}}, "structure": {"cell": {"a": 6.636, "b": 9.387, "c": 6.659}, "sites": [["Ca", "4e", 0, 0.25, 0.0361], ["Ca", "8g", 0.25, 0.5184, 0.25], ["Si", "4e", 0, 0.25, 0.501], ["O", "4a", 0, 0, 0]], "relaxed_in": "r²SCAN", "starting_structure": "a calculated one from the Materials Project"}, "ground_state": {"method": "r²SCAN", "program": "our DFT code", "energy_above_hull_meV_per_atom": 0, "magnetic_order": "none"}, "notes_on_the_results": {"notes": ["Charges from +1 to −1 were calculated, in a supercell of 60 atoms whose images lie 11.5 Å apart. There, at one mean-value k-point, away from Γ, VASP relaxed seven defect structures with PBEsol, and then, with r²SCAN, the best at each charge that the defect held. A relaxation stops, often at its first step in the second functional, once it is predicted to gain under 4 meV more in the first or 8 meV in the second, and that gain is counted. One that runs out of steps may have up to 50 meV left. The size correction (after Kumagai and Oba) uses a static permittivity of 28 to 32 by axis, from our DFT code's perturbation theory with r²SCAN. That functional gives this crystal a direct gap of only 0.30 eV, so the permittivity is a rough one, from a coarse k-mesh that avoids the points of high symmetry.", "Aligned by the mean electrostatic potential, HSE06's valence-band top lies 0.17 eV below r²SCAN's, and its conduction-band bottom 0.11 eV above r²SCAN's, whose gap is 0.30 eV with the supercell's settings. Unless it is said below, a deep level stays put while those edges move, so its depth changes by that edge's shift.", "The formation energies and levels are from single points in our DFT code with r²SCAN, at the same k-point, on the structures that VASP relaxed: the perfect cell's and the defect's at a charge of +1. The elements' energies are our DFT code's too, as the chemical potentials are. The structures, the spins, the orbitals that decide which states count and the band masses are VASP's. So are r²SCAN's own gap and band edges above.", "The level (+1/0) is shallow: no deeper state of its electron was found by a search that began in PBEsol, and a hydrogen-like model with a calculated band mass of 0.17 free-electron masses binds it by under 0.01 eV.", "At a charge of +1, it has 6 Ca at 2.58 Å, where O had 6 Ca at 2.36 Å.", "At a charge of −1 the extra electrons spread widely from each of the search's usual starting structures that settled in PBEsol, whose conduction band lies too low. So three distorted starting structures were relaxed again at a k-point where that band lies 0.37 eV higher. None gave a settled structure with those electrons localised in the gap. A DX centre isn't ruled out.", "The remaining notes are on the crystal's structure and ground state.", "In r²SCAN, a gap as narrow as this crystal's is often half the real one, or less."]}, "run_times": {"this_property": ["Our DFT code, r²SCAN single point, 3 runs: from 4 s (10 atoms, 48 k-points) to 25 s (60 atoms, 1 k-point, charged cell) on 4 vCPUs, summing to 49 s.", "Our DFT code, HSE06 single point (10 atoms, 4×4×4 k-mesh): 19 s on 16 vCPUs (AMD EPYC).", "Our DFT code, r²SCAN single point with band energies (10 atoms, 108 k-points, bands at 4 k-points): 10 s on 4 vCPUs (AMD EPYC).", "Our DFT code, r²SCAN DFPT permittivity and Born charges with their ground state (10 atoms, 48 k-points): 64 s on 16 vCPUs (AMD EPYC).", "Our DFT code, r²SCAN DFPT Γ-point phonons with their ground state (10 atoms, 48 k-points): 5.3 min on 16 vCPUs (AMD EPYC).", "pydefect, finite-size charge corrections, 6 runs: 1 to 2 s each on 4 vCPUs (AMD EPYC), summing to 10 s.", "Its runs, timed or not, include those on the perfect crystal, and any on an element, but not those behind its hull of competing phases."]}}